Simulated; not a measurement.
{"formula": "Eu3InO", "space_group": "Pm-3m", "property": "plasma frequency and Fermi velocity", "method": {"name": "r²SCAN+rVV10", "program": "The DFT code and BoltzTraP2 26.3.1", "known_error": "In our tests on 28 metals, its plasma frequencies missed the measured ones by 13% in the median and were mostly too high, most of all in the magnets Fe and FeSn, at 1.7 and 2.6 times the measured."}, "notes": ["BoltzTraP2 interpolated the bands from 168 irreducible k-points. The sums over the Fermi surface are at 300 K, without spin–orbit coupling. The plasma frequency is Drude's, unscreened. All electrons are taken to have one mean free path λ, which isn't calculated. Correlations that make electrons heavier are left out.", "These are the figures of the magnetic order that is given, and can change much with that order.", "The remaining notes are on the crystal's structure and ground state.", "r²SCAN puts Eu's filled 4f levels too high, which narrows the gap of a compound of divalent Eu or closes it, and its volume can be 5% too small. It also binds trivalent Eu too weakly, by about 0.6 eV for each Eu atom beyond its usual error, in our test against measurement."], "caution": "The crystal's structure or ground state is in some doubt; see the notes after the results.", "structure": {"cell": {"a": 4.996}, "sites": [["Eu", "3c", 0, 0.5, 0.5], ["In", "1a", 0, 0, 0], ["O", "1b", 0.5, 0.5, 0.5]], "relaxed_in": "r²SCAN+rVV10", "starting_structure": "a calculated one from the Materials Project"}, "values": {"plasma_frequency_eV": 2.71, "rms_fermi_velocity_1e5_m_per_s": 1.86, "resistivity_times_mean_free_path_1e-16_ohm_m2": 19.6, "spin_polarisation_of_current_percent": -79}, "ground_state": {"method": "r²SCAN+rVV10", "program": "dft", "energy_above_hull_meV_per_atom": 0, "magnetic_order": "ferromagnetic", "kind_of_order_is_decided_in_this_method": false}, "notes_on_the_results": {"notes": ["The mean plasma frequency is 0.88 eV for the majority spin and 2.56 eV for the minority spin, which add in squares. In these sums the two spins have 1.46 and 0.57 states per eV and atom, with root-mean-square velocities of 0.71 and 3.32 × 10⁵ m/s. With one relaxation time, the current's spin polarisation is 79%, in favour of the minority spin.", "The remaining notes are on the crystal's structure and ground state.", "The magnetic order is undecided, since the lowest states are too close to rank with confidence.", "r²SCAN+rVV10 can choose the wrong magnetic order in a metal."]}, "run_times": {"this_property": ["r²SCAN+rVV10 single point with band energies (5 atoms, 864 k-points, bands at 40 k-points, spin-polarised): 19 s on 4 vCPUs (AMD EPYC).", "r²SCAN+rVV10 single point with band energies, 4 runs (5 atoms, 864 k-points, spin-polarised): from 10 s (bands at 84 k-points) to 20 s (bands at 320 k-points) on 16 vCPUs (AMD EPYC), summing to 57 s.", "BoltzTraP2, band interpolation and Boltzmann transport, 3 runs (5 atoms, 26 bands): from 26 s (84 irreducible k-points) to 32 s (168 irreducible k-points) on 4 vCPUs (AMD EPYC), summing to 85 s.", "Together these used 22 vCPU-minutes."]}}